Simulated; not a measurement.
{"formula": "Sr2Pd3AuSn4", "space_group": "P-4m2", "property": "Mössbauer parameters", "of": {"nucleus": "119Sn"}, "method": {"name": "r²SCAN", "program": "dft", "known_error": "In our tests its isomer shifts missed 27 measured ones by 0.12 mm/s on average, and its splittings were typically a quarter off, and too large for tin(II)."}, "notes": ["The parameters are for atoms at rest. Velocities are for the γ ray of 23.87 keV. The splitting has the sign of eQVzz, for the excited level's tabulated quadrupole moment Q of −132 mb (Stone, IAEA, INDC(NDS)-0833, 2021). A site's number counts its element's sites in the structure's order.", "The isomer shift is against CaSnO₃ or SnO₂, from the density at the nucleus by a straight line that is fitted to the measured shifts of 27 sites. How well it ranks similar crystals hasn't been tested.", "Spin–orbit coupling is left out, which can move the gradients at and beside Au and Sn. In our tests it moved some heavy elements' by next to nothing, and Bi's in Bi₂Se₃ by over half."], "structure": {"cell": {"a": 4.665, "c": 10.871}, "sites": [["Sr", "2g", 0, 0.5, 0.2458], ["Pd", "1a", 0, 0, 0], ["Pd", "2g", 0, 0.5, 0.627], ["Au", "1b", 0.5, 0.5, 0], ["Sn", "1c", 0.5, 0.5, 0.5], ["Sn", "1d", 0, 0, 0.5], ["Sn", "2g", 0, 0.5, 0.8714]], "relaxed_in": "r²SCAN", "starting_structure": "a calculated one from the Alexandria database"}, "values": {"sites": {"Sn1": {"isomer_shift_mm_per_s": 1.87, "quadrupole_splitting_mm_per_s": 1.0, "Vzz_1e21_V_per_m2": -12.1, "asymmetry": 0, "Vzz_axis": "along c"}, "Sn2": {"isomer_shift_mm_per_s": 1.87, "quadrupole_splitting_mm_per_s": 1.05, "Vzz_1e21_V_per_m2": -12.7, "asymmetry": 0, "Vzz_axis": "along c"}, "Sn3": {"isomer_shift_mm_per_s": 1.87, "quadrupole_splitting_mm_per_s": 0.12, "Vzz_1e21_V_per_m2": -1.4, "asymmetry": 0.44, "Vzz_axis": "at right angles to c"}}, "mean_isomer_shift_mm_per_s": 1.87}, "ground_state": {"method": "r²SCAN", "program": "dft", "energy_above_hull_meV_per_atom": 13, "magnetic_order": "none"}, "notes_on_the_results": {"notes": ["At Sn3, a coarser mesh of k-points changes the quadrupole splitting by 0.02 mm/s.", "By Löwdin's projections, Sn1's valence shell holds 1.38 s and 2.72 p electrons, of which the p orbital along the axis of Vzz holds 1.05 electrons, and the two across it 0.84 each on average; Sn2's valence shell holds 1.38 s and 2.72 p electrons, of which the p orbital along the axis of Vzz holds 1.05 electrons, and the two across it 0.84 each on average; Sn3's valence shell holds 1.41 s and 2.90 p electrons, of which the p orbital along the axis of Vzz holds 0.97 electrons, and the two across it 0.97 each on average. These counts move charge from anions to cations, so they compare only between sites with like neighbours, and to about 0.03 electron. In our tests such counts followed large changes of a gradient, but not always those of about 10%. In a few test crystals an s electron was worth about +3.6 mm/s of shift, and a p electron −0.4."]}, "run_times": {"this_property": ["r²SCAN single point with electric field gradients (10 atoms, 1,620 k-points): 27 s on 16 vCPUs (AMD EPYC).", "r²SCAN single point with electric field gradients (10 atoms, 768 k-points): 58 s on 4 vCPUs (AMD EPYC).", "r²SCAN single point (10 atoms, 384 k-points): 46 s on 4 vCPUs (AMD EPYC).", "Together these used 14 vCPU-minutes."]}}